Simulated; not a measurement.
{"formula": "LaMg2Pd2Ga2", "space_group": "R-3m", "property": "optical response and colour of a metal", "method": {"name": "r²SCAN", "program": "dft", "known_error": "In our tests on 21 metals, its reflectance near 633 nm missed the measured one by 4 percentage points in the median, but by 19 to 28 in copper, TiN and AuAl₂, and in an earlier test by 38 in VN."}, "notes": ["The spectrum is that of independent particles, without local fields or spin–orbit coupling. The free electrons' damping isn't calculated, but taken as 0.1 eV. The transitions between bands are smeared by 0.1 eV, and their lifetimes, which would smooth peaks and dips, are left out.", "A reflectance is a flat surface's at normal incidence, and the colour is that of its mirror reflection in daylight. They and ε are means over polarisations. The film is free-standing and has that mean ε, and the sunlight is AM1.5G. The sphere is far smaller than the wavelength, and a value for a range is a mean over photon energy. The dip is the lowest clear local minimum from 390 to 750 nm, and its place is only rough.", "r²SCAN misplaces the f levels of La, so the transitions from or to them are unreliable.", "The lowest plasmon is taken as the first energy at which ε₁ rises through zero with an ε₂ under 2, or under 5 if that zero is sharp. The strongest peak of energy loss can lie far higher. Over 8 eV ε₁ often grazes zero, so the plasmon can be many eV wide, and another zero could have counted. Its energy hasn't been tested against measurement."], "values": {"unscreened_plasma_energy_of_free_electrons_eV": 4.83, "least_unscreened_plasma_energy_over_polarisations_eV": 3.53, "polarisation_of_plasmon_and_onset": "across c", "lowest_plasmon_eV": 13.01, "interband_onset_eV": null, "reflectance_percent": {"450 nm": 46, "550 nm": 41, "633 nm": 57, "650 nm": 60}, "permittivity_at_633_nm": {"ε1": -5.1, "ε2": 8.0}, "dip_in_reflectance": {"wavelength_nm": 530, "reflectance_percent": 40}, "interband_ε2": {"0.5 eV": 104, "0.75 eV": 47, "1 eV": 30, "1.25 eV": 16, "1.5 eV": 9.3, "2 eV": 7.5, "3 eV": 10, "5 eV": 6.6}, "plasmonic_quality_−ε1/ε2_at_633_nm": 0.64, "colour_CIELAB": {"L*": 72, "a*": 10, "b*": -1, "C*": 10}, "sunlight_absorbed_by_an_opaque_piece_percent": 35, "daylight_through_a_10_nm_film_percent": 44, "width_of_hyperbolic_range_eV": 0.0, "absorption_of_a_small_sphere_in_water_um2_per_um3": {"400 to 700 nm": 25, "700 to 1350 nm": 5.4}, "mean_interband_ε2_from_800_to_2500_nm": 35}, "structure": {"cell": {"a": 4.449, "c": 24.732}, "sites": [["La", "3a", 0, 0, 0], ["Mg", "6c", 0, 0, 0.1358], ["Pd", "6c", 0, 0, 0.2462], ["Ga", "6c", 0, 0, 0.4172]], "relaxed_in": "r²SCAN", "starting_structure": "a calculated one from the Alexandria database"}, "ground_state": {"method": "r²SCAN", "program": "dft", "energy_above_hull_meV_per_atom": 96, "magnetic_order": "none"}, "notes_on_the_results": {"notes": ["The free electrons' plasma energy is 4.83 eV (5.4 across c and 3.5 along c). The plasmon is given for light polarised across c, where the crystal conducts best. That polarisation's ε₁ first rises through zero at 2.22 eV, but with an ε₂ of 8.3 that is too damped to count as a plasmon. The lowest zero that is sharp, or has little loss, is the plasmon at 13.01 eV.", "Up to 8 eV, the mean ε₂ of the transitions between bands has local peaks of 11 at 2.6 eV and 6.6 at 5.0 eV. For light polarised across c, the ε₂ of the transitions between bands is already over 1 at 0.3 eV, the lowest energy that is looked at, so no onset is given. A clear window, in which it stays under 1 just above the plasmon, is looked for only where the plasmon lies under 5 eV.", "Between 0.5 and 5 eV, a small sphere of it in water absorbs with its most prominent peak at 4.45 eV, where its cross-section for each volume is 87 μm² per μm³ and ε is −2.3 + 4.7i for the polarisation that absorbs most. The sphere's plasmon needs ε₁ near −3.5 and a small ε₂.", "From 2.47 eV to 2.83 eV, ε₁ is negative for one polarisation and positive for another, and that is the widest of several such stretches. But to count as hyperbolic it has to be larger in size than ε₂ in both, and no such range is 0.05 eV wide. Within that stretch it comes nearest at 2.63 eV, where ε is −1.4 + 11i across c and 1.4 + 11i along c."]}, "run_times": {"this_property": ["r²SCAN single point with independent-particle optics (7 atoms, 500 k-points, 111 bands, k·p interpolation between the k-points): 68 s on 4 vCPUs (AMD EPYC)."]}}